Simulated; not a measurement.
{"formula": "AgMoSbO6", "space_group": "P-31c", "property": "effective masses", "method": {"name": "r²SCAN without spin–orbit coupling or phonons, as the bare bands' conductivity masses, averaged over each edge's carriers at 300 K", "program": "The DFT code and BoltzTraP2 26.3.1"}, "notes": ["A carrier's mass is the harmonic mean over directions.", "The distance to the next band is the least at one k-point, among the states within 0.1 eV of the edge.", "Spin–orbit coupling on its heavy atoms can change the masses markedly.", "The remaining notes are on the crystal's structure and ground state.", "r²SCAN puts Cu's and Ag's filled d levels too high, so such a compound's gap is typically 0.8 to 1.5 eV too narrow, and can close."], "caution": "Some of these results are doubtful; see the notes after them.", "values": {"electron_mass_mₑ": 0.78, "electron_masses_by_direction_mₑ": {"in the ab plane": 0.54, "along c": 6.8}, "electron_density_of_states_mass_mₑ": 1.1, "effective_density_of_conduction_states_at_300_K_per_cm3": 3e+19, "conduction_bottom_at": "Γ", "distance_to_the_next_conduction_band_eV": 0.0, "hole_mass_mₑ": 1.7, "hole_masses_by_direction_mₑ": {"in the ab plane": 1.8, "along c": 1.4}, "hole_density_of_states_mass_mₑ": 3.4, "effective_density_of_valence_states_at_300_K_per_cm3": 1.6e+20, "valence_top_at": "M", "distance_to_the_next_valence_band_eV": 0.18}, "structure": {"cell": {"a": 5.264, "c": 9.94}, "sites": [["Ag", "2b", 0, 0, 0], ["Mo", "2c", "1/3", "2/3", 0.25], ["Sb", "2d", "2/3", "1/3", 0.25], ["O", "12i", 0.0086, 0.388, 0.1418]], "relaxed_in": "r²SCAN", "starting_structure": "a calculated one from the Alexandria database"}, "ground_state": {"method": "r²SCAN", "program": "dft", "energy_above_hull_meV_per_atom": 115, "magnetic_order": "none"}, "notes_on_the_results": {"notes": ["The gap of these bands, 0.43 eV, is well under HSE06's with spin–orbit coupling, 1.32, so their edges may be other states than the real ones, or have other shapes."], "on_the_method": {"known_error": "These bands' gap is far from HSE06's, which our tests don't cover, and a light band's mass can then be off by a factor of two or more."}}, "run_times": {"this_property": ["r²SCAN single point with band energies, 5 runs (18 atoms, 144 k-points): from 8 s (bands at 40 k-points) to 25 s (bands at 320 k-points) on 16 vCPUs (AMD EPYC), summing to 73 s.", "BoltzTraP2, band interpolation and Boltzmann transport (18 atoms, 5 bands, 321 irreducible k-points): 8 s on 4 vCPUs (AMD EPYC).", "Together these used 20 vCPU-minutes."]}}